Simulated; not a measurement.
{"property": "core-level binding energies and their shifts (XPS)", "surface": "bare W(110)", "species": "pyridine (pyridine), adsorbed whole. Its N is bonded to 1 W of the surface; 3 of its C are each bonded to 1 W of the surface; 1 of its C is bonded to 2 W of the surface; 1 of its H is bonded to 1 W of the surface.", "structure_from": "r²SCAN+rVV10 in our DFT code relaxed it, after a search with a learned potential. It's the lowest structure found in which the adsorbate stays whole, and its reactions, which may lead lower, weren't searched for. In that functional it lies at -3.34 eV from the clean slab and the free adsorbate.", "series": ["Core levels after adsorption of aromatic rings on bare W(110), changing the ring", "Core levels after adsorption of pyridine on the close-packed faces of bare metals, changing the metal", "Core levels after adsorption of pyridine on the metals, nitrides and oxides that meet in selective deposition, changing the surface"], "slab": "The slab was cut from the bulk crystal, with 4 atomic layers. The lowest 2 are held at the bulk's places. Here its cell has 64 W, 5 C, N and 5 H in all, on 1.13 nm², which makes 0.88 of the added species per nm².", "definition": "A binding energy is the energy that takes one electron out of that atom's core shell, with the other electrons relaxed and the nuclei held, as in the main line of an X-ray photoelectron spectrum (XPS). It counts from the Fermi level. For a shift from a gas, the clean face's work function is added. A shift is this line less the other, so that a positive one is a higher binding energy. Its initial-state part is the change in the depth of the shell's Kohn–Sham level without a hole, and its final-state part is the rest, which is negative where the hole is better screened. Satellites, multiplets and vibrations are left out.", "method": "Plane-wave PAW DFT in VASP 6.6.1, in r²SCAN, RPBE and PBEsol, all on that one structure, with a cutoff of 450 eV, real-space projectors, Gaussian smearing of 0.15 eV, a Γ-centred 3×3 mesh, and the Coulomb kernel cut off across the vacuum. The PAW files are W_sv_GW, C, N_GW and H. Each energy is the difference of two self-consistent total energies, with and without the hole (ΔSCF). The hole is spherical and has no spin, and the rest of the core is frozen. The runs have no spin. The electron goes to the Fermi level. Our own classical correction, for a charge and its mirror image with the calculated dipole, takes out the repulsion of the hole's periodic images. Charges are Bader's, from critic2, and count the hole's own. They're only a rough guide to a shift, since a hole makes its atom's basin swell, and the border between two atoms of one element moves easily. So a species' gain of Bader electrons overstates what the hole draws from the slab, most of all where its atom is bonded to the surface. A bond here is a distance within about 0.4 Å of the sum of two covalent radii.", "scale": "The calculation gives only differences, so each functional is made to match one measured line of each element, which no shift depends on: N 1s at 405.52 eV in NH3 gas (as given by Jana and Herbert, 2023); C 1s at 290.84 eV in CH4 gas (as given by Wang and Chong, 2025); W 4f7/2 at 31.4 eV from the Fermi level in tungsten (as given by the X-Ray Data Booklet).", "known_errors": "Our lab check was on faces of metals, clean and with atoms or small molecules. r²SCAN missed 19 measured shifts of the substrate's own top atoms by 0.07 eV on average, or 20% of their mean size (RPBE by 0.06 eV and PBEsol by 0.06 eV), and by 0.1 at most, and had the right sign in 15 of the 15 of 0.2 eV or more. It missed 34 binding energies by 0.20 eV on average, or 0.05% (RPBE by 0.26 eV and PBEsol by 0.27 eV), and by 0.7 at most. In a change of those from one species or surface to another it missed by 0.29 eV, or 23% of the changes' mean size. That met our own marks. It had no case like this one, with such a species on this sort of substrate, so these values' errors may be larger. On the molecules by which we chose the PAW files, r²SCAN's shifts differed on average from those of all-electron PySCF, whose whole core relaxes, by 0.04 eV for N (1%; 8 molecules; 0.02 eV in the final-state part alone), 0.05 eV for C (1%; 10 molecules; 0.03 eV in the final-state part alone) and 0.07 eV for W (1%; 4 molecules; 0.03 eV in the final-state part alone). In tests on Al, Cu or Ru, a line moved by 0.02 eV on average and 0.07 at most with the holes twice as far apart, at the same coverage (6 holes, in PBEsol); by 0.01 eV on average and 0.02 at most with a finer k-mesh (6 holes, in PBEsol); by 0.04 eV on average and 0.14 at most with a cutoff of 600 eV and exact projectors (6 holes, in r²SCAN). At the top of a tall species the holes' distance moved one by 0.11 eV. No thicker slab of a metal was tested. No shift of a surface species from a free molecule was checked against measurements, and such a one also has the error of the face's vacuum level. The lines are for this coverage, and include the field of the species in the other cells. In three PBEsol tests outside metals, a quarter of the coverage moved a line by 0.14 to 0.37 eV, or 14 to 27% of the species' change to the vacuum level. A line also depends on its structure: bonds 0.02 Å shorter moved one molecule's Hf 4f by 0.22 eV.", "substrate": {"about": "Its own lines are of a hole in a supercell of 64 atoms of the bulk crystal, at the slab's calculated lattice. The scales' crystals have lattices of their own, so even a pure metal's line can differ a little from the one that sets its scale.", "binding_energy_eV": {"W 4f7/2": {"r²SCAN": 31.39, "RPBE": 31.39, "PBEsol": 31.39}}, "clean_face's_work_function_eV": {"r²SCAN": 4.92, "RPBE": 4.68, "PBEsol": 4.92}, "work_function_with_the_species_in_r²SCAN_eV": 4.25}, "lines": [{"line": "N 1s", "atom": "N1", "which_is": "N in pyridine, bonded to 2 C, and to W of the surface", "atoms_like_it_with_itself": 1, "bond_lengths_ang": {"C": [1.38, 1.41], "surface W": [2.08]}, "height_over_the_clean_face's_outermost_heavy_atom_ang": 2.1, "binding_energy_eV": {"r²SCAN": 398.0, "RPBE": 398.03, "PBEsol": 398.19}, "shifts": [{"from": "free pyridine's N bonded to 2 C", "eV": {"r²SCAN": -1.67, "RPBE": -1.77, "PBEsol": -1.58}, "initial-state_part_in_r²SCAN_eV": 1.61, "final-state_part_in_r²SCAN_eV": -3.28}], "in_r²SCAN": {"bader_charge_without_and_with_the_hole_e": [-1.26, -1.22], "species'_gain_of_bader_electrons_with_the_hole": 0.85, "correction_for_the_hole's_images_already_included_eV": 0.0}}, {"line": "C 1s", "atom": "C2", "which_is": "C in pyridine, bonded to H, N and C, and to 2 W of the surface", "atoms_like_it_with_itself": 1, "bond_lengths_ang": {"H": [1.12], "N": [1.41], "C": [1.46], "surface W": [2.42, 2.55]}, "height_over_the_clean_face's_outermost_heavy_atom_ang": 1.9, "binding_energy_eV": {"r²SCAN": 285.22, "RPBE": 285.24, "PBEsol": 285.35}, "shifts": [{"from": "free pyridine's C bonded to H, N and C", "eV": {"r²SCAN": -1.2, "RPBE": -1.29, "PBEsol": -1.13}, "initial-state_part_in_r²SCAN_eV": 1.92, "final-state_part_in_r²SCAN_eV": -3.12}], "in_r²SCAN": {"bader_charge_without_and_with_the_hole_e": [0.08, -0.87], "species'_gain_of_bader_electrons_with_the_hole": 0.8, "correction_for_the_hole's_images_already_included_eV": 0.0}}, {"line": "C 1s", "atom": "C3", "which_is": "C in pyridine, bonded to H and 2 C, and to W of the surface", "atoms_like_it_with_itself": 2, "bond_lengths_ang": {"H": [1.08], "C": [1.45, 1.46], "surface W": [2.19]}, "height_over_the_clean_face's_outermost_heavy_atom_ang": 2.3, "binding_energy_eV": {"r²SCAN": 283.95, "RPBE": 283.99, "PBEsol": 284.09}, "shifts": [{"from": "free pyridine's C bonded to H and 2 C (the mean of 2 such atoms, at 290.70 eV in r²SCAN)", "eV": {"r²SCAN": -1.84, "RPBE": -1.95, "PBEsol": -1.8}, "initial-state_part_in_r²SCAN_eV": 1.04, "final-state_part_in_r²SCAN_eV": -2.88}], "in_r²SCAN": {"bader_charge_without_and_with_the_hole_e": [-0.21, -1.26], "species'_gain_of_bader_electrons_with_the_hole": 0.84, "correction_for_the_hole's_images_already_included_eV": -0.01}}, {"line": "C 1s", "atom": "C4", "which_is": "C in pyridine, bonded to H and 2 C, and to W of the surface", "atoms_like_it_with_itself": 1, "bond_lengths_ang": {"H": [1.09], "C": [1.44, 1.46], "surface W": [2.51]}, "height_over_the_clean_face's_outermost_heavy_atom_ang": 2.2, "binding_energy_eV": {"r²SCAN": 284.55, "RPBE": 284.55, "PBEsol": 284.66}, "shifts": [{"from": "free pyridine's C bonded to H and 2 C (the one at 291.01 eV in r²SCAN, 1.39 and 1.39 Å from its heavy neighbours)", "eV": {"r²SCAN": -1.55, "RPBE": -1.66, "PBEsol": -1.51}, "initial-state_part_in_r²SCAN_eV": 1.57, "final-state_part_in_r²SCAN_eV": -3.12}], "in_r²SCAN": {"bader_charge_without_and_with_the_hole_e": [-0.26, -1.24], "species'_gain_of_bader_electrons_with_the_hole": 0.84, "correction_for_the_hole's_images_already_included_eV": 0.0}}, {"line": "C 1s", "atom": "C5", "which_is": "C in pyridine, bonded to H, N and C", "atoms_like_it_with_itself": 1, "bond_lengths_ang": {"H": [1.09], "N": [1.38], "C": [1.45]}, "height_over_the_clean_face's_outermost_heavy_atom_ang": 2.2, "binding_energy_eV": {"r²SCAN": 285.17, "RPBE": 285.15, "PBEsol": 285.26}, "shifts": [{"from": "free pyridine's C bonded to H, N and C", "eV": {"r²SCAN": -1.25, "RPBE": -1.38, "PBEsol": -1.22}, "initial-state_part_in_r²SCAN_eV": 1.85, "final-state_part_in_r²SCAN_eV": -3.1}], "in_r²SCAN": {"bader_charge_without_and_with_the_hole_e": [0.26, -0.81], "species'_gain_of_bader_electrons_with_the_hole": 0.84, "correction_for_the_hole's_images_already_included_eV": 0.0}}, {"line": "W 4f7/2", "atom": "W6", "which_is": "surface W bonded to 10 W, and to 3 C of the species", "atoms_like_it_with_itself": 1, "bond_lengths_ang": {"W": "2.74 to 3.20", "species C": [2.19, 2.51, 2.55]}, "height_over_the_clean_face's_outermost_heavy_atom_ang": 0.1, "binding_energy_eV": {"r²SCAN": 31.22, "RPBE": 31.24, "PBEsol": 31.24}, "shifts": [{"from": "the substrate's own line", "eV": {"r²SCAN": -0.17, "RPBE": -0.15, "PBEsol": -0.15}, "initial-state_part_in_r²SCAN_eV": -0.07, "final-state_part_in_r²SCAN_eV": -0.1}], "in_r²SCAN": {"bader_charge_without_and_with_the_hole_e": [0.32, -0.28], "correction_for_the_hole's_images_already_included_eV": 0.0}}, {"line": "W 4f7/2", "atom": "W7", "which_is": "surface W bonded to H and 10 W, and to C of the species", "atoms_like_it_with_itself": 1, "bond_lengths_ang": {"H": [2.22], "W": "2.68 to 3.18", "species C": [2.42]}, "height_over_the_clean_face's_outermost_heavy_atom_ang": 0.0, "binding_energy_eV": {"r²SCAN": 31.15, "RPBE": 31.17, "PBEsol": 31.17}, "shifts": [{"from": "the substrate's own line", "eV": {"r²SCAN": -0.24, "RPBE": -0.23, "PBEsol": -0.22}, "initial-state_part_in_r²SCAN_eV": -0.11, "final-state_part_in_r²SCAN_eV": -0.13}], "in_r²SCAN": {"bader_charge_without_and_with_the_hole_e": [0.12, -0.47], "correction_for_the_hole's_images_already_included_eV": 0.0}}, {"line": "W 4f7/2", "atom": "W8", "which_is": "surface W bonded to 10 W, and to N of the species", "atoms_like_it_with_itself": 1, "bond_lengths_ang": {"W": "2.74 to 3.20", "species N": [2.08]}, "height_over_the_clean_face's_outermost_heavy_atom_ang": 0.1, "binding_energy_eV": {"r²SCAN": 31.45, "RPBE": 31.44, "PBEsol": 31.45}, "shifts": [{"from": "the substrate's own line", "eV": {"r²SCAN": 0.06, "RPBE": 0.05, "PBEsol": 0.06}, "initial-state_part_in_r²SCAN_eV": 0.16, "final-state_part_in_r²SCAN_eV": -0.1}], "in_r²SCAN": {"bader_charge_without_and_with_the_hole_e": [0.41, -0.16], "correction_for_the_hole's_images_already_included_eV": 0.0}}, {"line": "W 4f7/2", "atom": "W9", "which_is": "surface W bonded to 10 W, and to C of the species", "atoms_like_it_with_itself": 1, "bond_lengths_ang": {"W": "2.72 to 3.24", "species C": [2.19]}, "height_over_the_clean_face's_outermost_heavy_atom_ang": 0.1, "binding_energy_eV": {"r²SCAN": 31.3, "RPBE": 31.3, "PBEsol": 31.31}, "shifts": [{"from": "the substrate's own line", "eV": {"r²SCAN": -0.09, "RPBE": -0.09, "PBEsol": -0.08}, "initial-state_part_in_r²SCAN_eV": 0.05, "final-state_part_in_r²SCAN_eV": -0.14}], "in_r²SCAN": {"bader_charge_without_and_with_the_hole_e": [0.32, -0.27], "correction_for_the_hole's_images_already_included_eV": 0.0}}], "agreement_of_the_functionals": {"shifts_whose_sign_they_agree_on": 7, "shifts_whose_sign_they_disagree_on": 0, "other_shifts_within_0.1_eV_of_zero_in_one_or_more": 2, "their_mean_span": "0.10 eV, or 11% of the shifts' mean size"}, "clean_face's_top_atoms'_binding_energies_in_r²SCAN_eV": ["W bonded to 10 W, 0.0 Å deep: 31.16", "W bonded to 14 W, 2.2 Å deep: 31.40"], "structure": {"about": "In Å, with z along the outward normal. The atoms with lines are numbered, and the rest of the species and the slab's nearest atoms follow.", "cell_ang": [[10.951, 0.0, 0.0], [-3.65, 10.325, 0.0], [0.0, 0.0, 20.0]], "atoms": ["N1 0.00 0.00 0.00", "C2 0.18 1.38 -0.23", "C3 2.48 -0.23 0.16", "C4 2.61 1.22 0.07", "C5 1.14 -0.78 0.05", "W6 1.75 2.23 -2.05", "W7 -1.03 2.24 -2.14", "W8 -0.10 -0.38 -2.04", "W9 2.70 -0.39 -2.01", "C 1.43 2.05 0.11", "H 3.54 1.64 0.44", "H 1.43 2.98 0.66", "H -0.74 1.95 0.04", "H 0.98 -1.80 0.40", "H 3.21 -0.79 0.74", "W -1.90 0.92 -4.30", "W -0.07 3.50 -4.30", "W -1.90 4.79 -2.14", "W -3.72 2.21 -2.14", "W 5.42 -0.38 -2.16", "W 3.58 -2.97 -2.15", "W 0.84 -2.95 -2.15", "W 0.83 4.81 -2.15", "W -2.84 -0.37 -2.16", "W 4.50 2.21 -2.16", "W 0.83 0.92 -4.30", "W 2.66 3.52 -4.32", "W -1.00 -1.67 -4.32", "W 1.72 -1.65 -4.30", "W 3.56 0.94 -4.31", "W -2.82 3.51 -4.31", "W -1.91 -2.95 -2.16", "W 4.46 -1.64 -4.30", "W 3.57 4.80 -2.16"]}, "run_times": ["the ground state of a slab in VASP, in PBEsol and then RPBE and then r²SCAN (75 atoms): 6,941 s on 16 vCPUs (AMD EPYC).", "a core hole of a slab in VASP, in PBEsol and then RPBE and then r²SCAN, 9 runs (75 atoms): 3,057 to 7,055 s each on 16 vCPUs (AMD EPYC, Intel Xeon)."]}